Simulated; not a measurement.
{"formula": "C18H12Cl4", "space_group": "P2_1/c", "property": "spin–orbit splittings at the band edges", "method": {"name": "r²SCAN with spin–orbit coupling", "program": "dft", "known_error": "In our tests on 11 semiconductors with no atom heavier than tellurium, r²SCAN's split-off energies were typically 5% under the measured ones (in Carrier and Wei, arXiv:cond-mat/0403409), while its gaps are usually too narrow, and its spin splittings have had only one test against measurement (Sakano et al., arXiv:1205.3005)."}, "notes": ["The bands, and so the gap, were made self-consistent with spin–orbit coupling, with no atom moved.", "The crystal has an inversion, which with time reversal keeps every level twofold, so no band's spins are split.", "Coordinates of k are in the reciprocal axes of the conventional cell."], "caution": "The crystal's structure or ground state is in some doubt; see the notes after the results.", "values": {"r²SCAN_gap_without_the_coupling_eV": 1.77, "r²SCAN_gap_with_the_coupling_eV": 1.77, "valence_top_at": "zone-boundary point k = (0.5, 0, 0)", "conduction_bottom_at": "zone-boundary point k = (0.5, 0, 0)", "valence_spin_splitting_meV": 0, "valence_spin_splitting_coefficient_α_eV_Å": 0, "conduction_spin_splitting_meV": 0, "conduction_spin_splitting_coefficient_α_eV_Å": 0}, "structure": {"cell": {"a": 3.82, "b": 13.548, "c": 14.739, "beta": 90.68}, "sites": [["C", "4e", 0.0093, 0.0394, 0.4714], ["C", "4e", 0.1368, 0.6245, 0.1697], ["C", "4e", 0.1683, 0.5453, 0.114], ["C", "4e", 0.266, 0.7252, 0.3075], ["C", "4e", 0.2885, 0.6357, 0.2593], ["C", "4e", 0.393, 0.7363, 0.3954], ["C", "4e", 0.4107, 0.0666, 0.1077], ["C", "4e", 0.4451, 0.1564, 0.063], ["C", "4e", 0.4548, 0.5574, 0.3053], ["H", "4e", -0.0241, 0.6851, 0.1457], ["H", "4e", 0.1723, 0.102, 0.4909], ["H", "4e", 0.2809, 0.005, 0.0748], ["H", "4e", 0.3316, 0.0172, 0.6333], ["H", "4e", 0.3647, 0.6941, 0.9306], ["H", "4e", 0.4778, 0.0133, 0.7716], ["Cl", "4e", 0.0782, 0.671, 0.7574], ["Cl", "4e", 0.2838, 0.1691, 0.9534]], "relaxed_in": "r²SCAN+rVV10", "starting_structure": "a measured one from the Crystallography Open Database"}, "ground_state": {"method": "r²SCAN+rVV10", "program": "dft", "energy_above_hull_meV_per_atom": 200, "magnetic_order": "none"}, "notes_on_the_results": {"notes": ["Without the coupling, neither edge is a threefold level that lies clear of the other bands, so no split-off energy is given.", "The remaining notes are on the crystal's structure and ground state.", "Its volume ends 7% smaller than in the measured structure from which it began. The calculation leaves out thermal and zero-point expansion.", "In our tests on crystals of molecules, so narrow a gap in r²SCAN+rVV10 was typically 25 to 40% narrower than HSE06's, which may itself be too narrow."]}, "run_times": {"this_property": ["r²SCAN single point, 2 runs (68 atoms): 15 s (12 k-points) and 36 s (56 k-points) on 16 vCPUs (Intel Xeon).", "r²SCAN single point with band energies, 2 runs (68 atoms, 12 k-points): 10 s (bands at 29 k-points) and 23 s (bands at 5 k-points) on 16 vCPUs (AMD EPYC).", "r²SCAN+SOC single point with band energies (68 atoms, 12 k-points, with a search for the band edges over many further k-points): 2.5 min on 16 vCPUs (Intel Xeon).", "Together these used 62 vCPU-minutes."]}}